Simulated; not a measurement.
{"formula": "Ti2GaGe", "space_group": "P2_1/m", "property": "orbital make-up of the electronic states", "method": {"name": "r²SCAN, with Löwdin's projections of the states", "program": "our DFT code", "known_error": "In our tests on 61 crystals, our DFT code and VASP agreed within 0.05 eV on a centre and 1 point on a share nine times in ten, but another choice of orbitals often changes a share by 10 to 60% of itself, and typically moves a centre by 0.1 eV, or by 0.3 for an early metal's d and 0.7 for a metal's p."}, "notes": ["Our DFT code projects the states on free atoms' orbitals, made orthogonal by Löwdin's method, and our own script averages over energy, so counts and shares are approximate.", "A shell's centre is the mean energy of the middle 80% of its filled states, over all its element's atoms, and its marks are the means around their 10% and 90% points. Its count includes its share of the bonds, so a formally empty shell has one too.", "Energies are from the Fermi level, and states are counted down to −17 eV. A shell may have gaps between its marks, so its centre is a mean and needn't be a level. Weight in a distant band can pull a mark far out, and the centre too.", "Densities of states are of both spins, and are converged to about 5%, except beside narrow peaks and in dips. Those at the Fermi level are averaged over about 0.1 eV, so beside a steep edge they take in its tail.", "The rest of the states lies in shells that aren't named, such as most elements' outer s, or in no orbital, as between the atoms. Most metals' empty p shells aren't projected on, so their neighbours' counts and shares take in part of that weight."], "values": {"filled_shells": {"Ti 3d": {"electrons_per_atom": 3.0, "centre_eV": -1.59, "lower_mark_eV": -4.8, "upper_mark_eV": -0.3}, "Ga 4s": {"electrons_per_atom": 1.2, "centre_eV": -6.8, "lower_mark_eV": -10.5, "upper_mark_eV": -2.9}, "Ga 4p": {"electrons_per_atom": 2.5, "centre_eV": -3.06, "lower_mark_eV": -8.4, "upper_mark_eV": -1.0}, "Ge 4s": {"electrons_per_atom": 1.3, "centre_eV": -9.24, "lower_mark_eV": -11.0, "upper_mark_eV": -5.2}, "Ge 4p": {"electrons_per_atom": 3.1, "centre_eV": -3.43, "lower_mark_eV": -6.8, "upper_mark_eV": -1.6}}, "states_at_the_fermi_level_per_eV_per_atom": 0.49, "mean_states_per_eV_per_atom_in_ranges_from_the_fermi_level": {"−1.5 to 0 eV": 0.69, "−0.3 to 0 eV": 0.55, "0 to 0.3 eV": 0.44, "0 to 1.5 eV": 0.72}, "shares_at_the_fermi_level_percent": {"Ti 3d": 89, "Ga 4p": 4, "Ge 4p": 3, "the rest": 3}, "states_at_the_fermi_level_per_eV_per_atom_of_its_element": {"Ti 3d": 0.88, "Ga 4s": 0.003, "Ga 4p": 0.083, "Ge 4s": 0.003, "Ge 4p": 0.052}}, "structure": {"cell": {"a": 5.119, "b": 3.68, "c": 7.283, "beta": 110}, "sites": [["Ti", "2e", 0.1988, 0.25, 0.429], ["Ti", "2e", 0.7116, 0.25, 0.9334], ["Ga", "2e", 0.6073, 0.25, 0.2965], ["Ge", "2e", 0.1195, 0.25, 0.7956]], "relaxed_in": "r²SCAN", "starting_structure": "a calculated one from the Alexandria database"}, "ground_state": {"method": "r²SCAN", "program": "our DFT code", "energy_above_hull_meV_per_atom": 41, "magnetic_order": "none"}, "notes_on_the_results": {"notes": ["Within 1.5 eV of the Fermi level the density of states, per eV and atom and averaged over about 0.1 eV, is highest (1.19) at the upper end of that range. Within 1.5 eV of the Fermi level it is lowest (0.43) at +0.20 eV."]}, "run_times": {"this_property": ["Our DFT code, r²SCAN single point with density of states (8 atoms, 400 k-points, 2,520-point k-mesh for the density of states): 38 s on 16 vCPUs (AMD EPYC)."]}}